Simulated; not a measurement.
{"formula": "HfZr2IrAu2In3", "space_group": "Amm2", "property": "Mössbauer parameters", "of": {"nucleus": "197Au"}, "method": {"name": "r²SCAN", "program": "dft", "known_error": "Those of linear gold(I) were 11 to 38% too small, and those of square-planar gold(III) up to 1.9 mm/s off, most of all where the measured one is near zero."}, "notes": ["Spin–orbit coupling is left out, which can move the gradients at and beside Hf, Ir, Au and In. In our tests it moved some heavy elements' by next to nothing, and Bi's in Bi₂Se₃ by over half.", "The line was fitted to shifts from −1.47 to +2.45 mm/s, so one outside that range may be further off."], "values": {"sites": {"Au": {"isomer_shift_mm_per_s": null, "quadrupole_splitting_mm_per_s": -0.3, "Vzz_1e21_V_per_m2": -2.67, "asymmetry": 0.65, "Vzz_axis": "along a"}}}, "structure": {"cell": {"a": 4.087, "b": 12.351, "c": 7.178}, "sites": [["Hf", "2a", 0, 0, 0], ["Zr", "4d", 0, 0.1991, 0.4067], ["Ir", "2a", 0, 0, 0.6109], ["Au", "4e", 0.5, 0.1639, 0.104], ["In", "2b", 0.5, 0, 0.3541], ["In", "4e", 0.5, 0.1289, 0.7312]], "relaxed_in": "r²SCAN", "starting_structure": "a calculated one from the Open Quantum Materials Database"}, "ground_state": {"method": "r²SCAN", "program": "dft", "energy_above_hull_meV_per_atom": 84, "magnetic_order": "none"}, "notes_on_the_results": {"notes": ["The parameters are for atoms at rest. Velocities are for the γ ray of 77.3 keV. The splitting has the sign of eQVzz, for the ground level's tabulated quadrupole moment Q of +547 mb (Stone, IAEA, INDC(NDS)-0833, 2021).", "At Au the isomer shift comes out as +4.84 mm/s.", "By Löwdin's projections in the DFT code, Au's d orbitals hold 9.49 electrons, and dxy + dx²−y² − (dxz + dyz)/2 − dz² is −0.01, with z along the axis of Vzz. These counts move charge from anions to cations, so they compare only between sites with like neighbours, and to about 0.03 electron. A positive imbalance makes Vzz more positive, but uneven p orbitals, which aren't counted, often outweigh it.", "The isomer shift is against a source in Pt, from the density at the nucleus by a straight line that is fitted to the measured shifts of 12 sites. It misses those by nearly a fifth of their range, so the shift isn't given as a value."]}, "run_times": {"this_property": ["r²SCAN single point with electric field gradients (9 atoms, 2,448 k-points): 39 s on 16 vCPUs (Intel Xeon).", "r²SCAN single point with electric field gradients on a coarser k-mesh as a check (9 atoms, 1,056 k-points): 2.9 min on 4 vCPUs (Intel Xeon).", "r²SCAN single point (9 atoms, 480 k-points): 75 s on 4 vCPUs (Intel Xeon).", "Together these used 27 vCPU-minutes."]}}